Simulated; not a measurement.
{"subject": "A step of wet etching: the Ge–Si bond of Ge(SiH₃)₃–SiH₃, attacked in water by OH⁻, with 3 further water molecules", "context": "The cluster is a free molecule that stands for one site of SiGe, with no lattice to hold it. The etchant is met in TMAH, KOH and ammonia baths. Clusters and etchants are crossed systematically, so this needn't be a workable etch, and one step's rate isn't a film's etch rate.", "cluster_smiles": "[SiH3][Ge:1]([SiH3])([SiH3])[SiH3:2]", "etchant_smiles": "[OH-:3]", "numbered_atoms": "1 is the centre, 2 leaves it, and 3 or an atom like it attacks. Protons on N, O, S and halogens are free to move, so the names are of the starting forms.", "total_charge": -1, "method": {"search": "A learned potential (OrbMol-v2), with a correction for the solvent that we fitted to DFT, searched at random for the complexes, intermediates and saddles, with protons passing directly or by way of the other molecules. It kept only paths on which the named etchant breaks the named bond, though a water may bind the centre too, and which leave the cluster's other bonds whole. So an attack by another of the molecules, on another bond or on a capping group may be faster. Most of that search ran on a quicker network that we taught to copy the potential, which then refined the lowest. All structures are closed shells, so no path by way of radicals, or of the solid's own electrons and holes, was searched.", "structures_and_vibrations": "B3LYP-D4 in PySCF, in a C-PCM continuum of water with SMD's radii (but at least 2 Å for metals), then converged the lowest candidates, followed each saddle downhill to both its ends by relaxations in short steps, and gave the vibrations, by differences of its forces. Its basis is def2-SVP on H to F, and def2-TZVP on heavier atoms without the main groups' f functions, with diffuse functions on N, chalcogens and halogens. Every structure, vibration and energy here is from DFT or beyond. ", "energies": "Final energies are single points by PySCF, in the def2-TZVPD basis with density fitting, in SMD's continuum of water at 25 °C, with SMD18's radii for Br and I and at least 2 Å for each metal. Elements past Kr have def2's scalar-relativistic core potentials, and there is no other relativity, no spin–orbit coupling and no counterpoise correction. The second continuum is C-PCM, with 1.2 times the van der Waals radii (1.32 Å for H, and at least 2.4 Å for metals) and no surface tensions. The values in a vacuum are on the same structures. There most ions with two or more negative charges don't bind their last electrons, which only the basis holds in. CCSD(T) is a composite estimate of its basis limit in a vacuum, with ωB97M-V's solvation energy added: Hartree–Fock in quadruple zeta, MP2's correlation extrapolated from triple and quadruple zeta (both by PySCF), and Psi4's DLPNO-CCSD(T) less its local MP2 in triple zeta, with its normal cut-offs, but for a tight one on pairs and looser ones on triples. The bases are jun-cc-pV(n+d)Z for H, B to F and Al to Cl, cc-pwCVnZ for the d block, and aug-cc-pwCVnZ less its highest diffuse shell for the heavier p block, with core potentials from Cu on. The d block's outer cores and the heavier p block's d shells are correlated, and other cores are frozen. On 14 small reactions of ours, the local approximation was 0.014 eV (0.6% of their mean size) from canonical CCSD(T) on average, and at most 0.04 eV (3%), and bound every complex a little too weakly.", "charges_and_bond_orders": "Charges, Wiberg's bond orders (both in intrinsic atomic orbitals) and frontier levels are ωB97M-V's in SMD. Atoms are numbered by their lines in that point's own structure, and angles are in degrees.", "free_energies": "A free energy adds to each method's energy the zero-point and thermal terms of a rigid rotor and harmonic oscillator, with Grimme's free-rotor entropy for soft modes, at 1 mol/L. Each state is the lowest arrangement that was found for it, with no symmetry number or entropy of conformers, so values are for one bond. Changes of conformer and of hydrogen bonds, the moves of protons away from an intermediate's centre or within the reactants' and products' complexes, and a metal's uptake of water are all taken to be fast.", "barriers_and_rates": "The barrier is the largest rise in free energy along the path, from the separate reactants, their complex, or any intermediate that is reached before that rise's top. B3LYP-D4, with estimated thermal terms, judges which minima off the path are so reached. But where such a minimum seemed deep enough to raise the barrier, and its way in lay within about 30 kJ/mol of that top, ωB97M-V at 25 °C settles it for all methods. Every method's barrier is along the path that is lowest by ωB97M-V, which needn't be its own lowest. Rates are Eyring's, with no tunnelling or recrossing. The continuum is that of pure water at 25 °C at every temperature, which is a rough stand-in for a hot or concentrated bath, and its own entropy is counted in the energy. Bringing molecules together costs a gas's entropy here, so a barrier from the separate reactants probably grows too fast with temperature, by roughly 15 kJ/mol in 100 K, and these rates give no reliable activation energy."}, "known_errors": "These calculations missed their check against measurements, in every method. On 31 measured rates of molecules in water, ωB97M-V's barriers are 13 kJ/mol (17%) off on average, which is over a hundredfold in rate. It orders 49 of 53 clearly different pairs of molecules' rates rightly, but its differences are about as far off as the measured ones are large. Against 19 etch rates of Si, Ge and their compounds, each taken as one site's barrier, it's 27 kJ/mol (30%) off, and orders only 16 of 21 clear pairs rightly, so it doesn't predict selectivities. Its 22 activation energies are 30 kJ/mol (51%) too low on average. No molecule tested an oxidation, fluoride's attack on Si, or any bond of Si or Ge but Si–O, and nothing tested HfO₂, ZrO₂, a low-k film or any III–V compound but AlN. For bonds of Ge, ωB97M-V rightly makes SiGe slower than Si in TMAH, but with a barrier 40 kJ/mol (46%) too high. That of Ge in H₂O₂ is 57 (83%) too high, which wrongly makes it slower than Si there, though it really etches far faster. Water's own path also runs in such a bath, so a barrier above water's doesn't mean that this etchant slows the step. In our own tests, three new searches in place of the one, with an earlier and less thorough way of following them up, moved 102 barriers by 4 kJ/mol (6%) on average, 13 of them by over 10, and by at most 26. Converging and vibrating the structures again in a triple-zeta basis on every atom moved 21 smaller cases' barriers by 1.2 kJ/mol (1.4%) on average, and by at most 4. The forces leave out the grid's response. Adding it, on a finer grid, moved 34 structures' free energies by 0.3 kJ/mol on average (0.4% of a typical barrier), and by at most 3.", "separate_reactants": {"about": "The zero of every level is the cluster alone at 1 mol/L, and the etchant together with its waters at 1 mol/L, each in the continuum.", "cluster": {"centre": "Ge2", "centre's_charge": -0.31, "centre's_neighbours": [{"atoms": "Ge2–Si5", "group": "SiH₃, which leaves", "length_ang": 2.39, "bond_order": 0.98, "charge": 0.46}, {"atoms": "Ge2–Si1", "group": "SiH₃", "length_ang": 2.391, "bond_order": 0.98, "charge": 0.46, "angle_from_the_leaving_atom": 109}, {"atoms": "Ge2–Si3", "group": "SiH₃", "length_ang": 2.39, "bond_order": 0.98, "charge": 0.46, "angle_from_the_leaving_atom": 110}, {"atoms": "Ge2–Si4", "group": "SiH₃", "length_ang": 2.39, "bond_order": 0.98, "charge": 0.46, "angle_from_the_leaving_atom": 110}], "highest_filled_eV": -9.599, "lowest_empty_eV": 0.896}, "etchant_with_its_waters": {"molecules": "OH⁻ + 3 H₂O", "highest_filled_eV": -9.85}}, "mechanism": "direct: no adduct of the new group was found to lie on the path", "lowest_path_found": [{"point": "the reactants' complex", "molecules": "GeSi₄H₁₂ + OH⁻ + 3 H₂O", "free_energy_at_25_C_kJ_per_mol": {"ωB97M-V": 32.3, "PBE0-D3(BJ)": 34.2, "r²SCAN-D4": 31.9, "LC-ωPBE-D3(BJ)": 33.5, "ωB97M-V in C-PCM": 40.0}, "energy_without_thermal_terms_by_ωB97M-V_kJ_per_mol": -22.2, "centre": "Ge2", "centre's_charge": -0.31, "centre's_neighbours": [{"atoms": "Ge2–Si5", "group": "SiH₃, which leaves", "length_ang": 2.391, "bond_order": 0.98, "charge": 0.46}, {"atoms": "Ge2–Si1", "group": "SiH₃", "length_ang": 2.393, "bond_order": 0.98, "charge": 0.45, "angle_from_the_leaving_atom": 110}, {"atoms": "Ge2–Si3", "group": "SiH₃", "length_ang": 2.39, "bond_order": 0.98, "charge": 0.46, "angle_from_the_leaving_atom": 114}, {"atoms": "Ge2–Si4", "group": "SiH₃", "length_ang": 2.394, "bond_order": 0.98, "charge": 0.45, "angle_from_the_leaving_atom": 107}], "imaginary_modes_counted_as_real_per_cm": ["25i"]}, {"point": "saddle 1", "what": "Between the two ends of its descents, Ge2–O6 forms and Ge2–Si5 breaks.", "unstable_mode_per_cm": "73i", "that_mode_mostly_changes": ["Ge2–O6"], "free_energy_at_25_C_kJ_per_mol": {"ωB97M-V": 115.9, "PBE0-D3(BJ)": 124.1, "r²SCAN-D4": 122.5, "LC-ωPBE-D3(BJ)": 131.2, "ωB97M-V in C-PCM": 129.2}, "energy_without_thermal_terms_by_ωB97M-V_kJ_per_mol": 62.0, "note": "By ωB97M-V, with the thermal terms, it lies under a neighbouring minimum, and so is no barrier from that side.", "centre": "Ge2", "centre's_charge": -0.03, "centre's_neighbours": [{"atoms": "Ge2–Si5", "group": "SiH₃, which leaves", "length_ang": 2.562, "bond_order": 0.78, "charge": 0.18}, {"atoms": "Ge2–Si1", "group": "SiH₃", "length_ang": 2.384, "bond_order": 0.97, "charge": 0.43, "angle_from_the_leaving_atom": 92}, {"atoms": "Ge2–Si3", "group": "SiH₃", "length_ang": 2.383, "bond_order": 0.97, "charge": 0.44, "angle_from_the_leaving_atom": 92}, {"atoms": "Ge2–Si4", "group": "SiH₃", "length_ang": 2.383, "bond_order": 0.97, "charge": 0.43, "angle_from_the_leaving_atom": 91}, {"atoms": "Ge2–O6", "group": "OH", "length_ang": 2.299, "bond_order": 0.22, "charge": -1.13, "hydrogen_bonds_accepted": 0, "angle_from_the_leaving_atom": 177}]}, {"point": "intermediate 1", "what": "an intermediate with the bond broken and a new group on the centre", "molecules": "GeSi₃H₁₀O + SiH₃⁻ + 3 H₂O", "free_energy_at_25_C_kJ_per_mol": {"ωB97M-V": 120.9, "PBE0-D3(BJ)": 125.4, "r²SCAN-D4": 123.7, "LC-ωPBE-D3(BJ)": 139.4, "ωB97M-V in C-PCM": 118.0}, "energy_without_thermal_terms_by_ωB97M-V_kJ_per_mol": 60.6, "centre": "Ge2", "centre's_charge": 0.28, "centre's_neighbours": [{"atoms": "Ge2–Si5", "group": "SiH₃, which leaves", "length_ang": 4.022, "bond_order": 0.03, "charge": -0.27}, {"atoms": "Ge2–Si1", "group": "SiH₃", "length_ang": 2.396, "bond_order": 0.97, "charge": 0.44, "angle_from_the_leaving_atom": 153}, {"atoms": "Ge2–Si3", "group": "SiH₃", "length_ang": 2.4, "bond_order": 0.96, "charge": 0.42, "angle_from_the_leaving_atom": 69}, {"atoms": "Ge2–Si4", "group": "SiH₃", "length_ang": 2.4, "bond_order": 0.96, "charge": 0.43, "angle_from_the_leaving_atom": 89}, {"atoms": "Ge2–O6", "group": "OH", "length_ang": 1.856, "bond_order": 0.71, "charge": -0.81, "hydrogen_bonds_accepted": 2, "angle_from_the_leaving_atom": 53}]}, {"point": "saddle 2", "what": "Between the two ends of its descents, H25 moves from O8 to Si5.", "unstable_mode_per_cm": "1238i", "that_mode_mostly_changes": ["O8–H25", "Si5–H25"], "free_energy_at_25_C_kJ_per_mol": {"ωB97M-V": 133.6, "PBE0-D3(BJ)": 130.7, "r²SCAN-D4": 119.8, "LC-ωPBE-D3(BJ)": 145.6, "ωB97M-V in C-PCM": 130.2}, "energy_without_thermal_terms_by_ωB97M-V_kJ_per_mol": 84.5, "centre": "Ge2", "centre's_charge": 0.3, "centre's_neighbours": [{"atoms": "Ge2–Si5", "group": "SiH₃, which leaves", "length_ang": 4.045, "bond_order": 0, "charge": 0.03}, {"atoms": "Ge2–Si1", "group": "SiH₃", "length_ang": 2.402, "bond_order": 0.96, "charge": 0.41, "angle_from_the_leaving_atom": 97}, {"atoms": "Ge2–Si3", "group": "SiH₃", "length_ang": 2.404, "bond_order": 0.96, "charge": 0.4, "angle_from_the_leaving_atom": 70}, {"atoms": "Ge2–Si4", "group": "SiH₃", "length_ang": 2.397, "bond_order": 0.97, "charge": 0.42, "angle_from_the_leaving_atom": 147}, {"atoms": "Ge2–O8", "group": "OH", "length_ang": 1.819, "bond_order": 0.79, "charge": -0.88, "hydrogen_bonds_accepted": 2, "angle_from_the_leaving_atom": 46}], "other_changing_bonds": [{"atoms": "Si5–H25", "length_ang": 1.812, "bond_order": 0.58}, {"atoms": "O8–H25", "length_ang": 1.27, "bond_order": 0.36}]}, {"point": "the products' complex", "molecules": "GeSi₃H₉O⁻ + SiH₄ + 3 H₂O", "free_energy_at_25_C_kJ_per_mol": {"ωB97M-V": 40.5, "PBE0-D3(BJ)": 53.8, "r²SCAN-D4": 41.3, "LC-ωPBE-D3(BJ)": 48.6, "ωB97M-V in C-PCM": 45.9}, "energy_without_thermal_terms_by_ωB97M-V_kJ_per_mol": -8.3, "centre": "Ge2", "centre's_charge": 0.35, "centre's_neighbours": [{"atoms": "Ge2–Si5", "group": "SiH₄, which leaves", "length_ang": 4.433, "bond_order": 0, "charge": 0.56}, {"atoms": "Ge2–Si1", "group": "SiH₃", "length_ang": 2.41, "bond_order": 0.95, "charge": 0.38}, {"atoms": "Ge2–Si3", "group": "SiH₃", "length_ang": 2.41, "bond_order": 0.95, "charge": 0.38}, {"atoms": "Ge2–Si4", "group": "SiH₃", "length_ang": 2.412, "bond_order": 0.95, "charge": 0.38}, {"atoms": "Ge2–O9", "group": "O", "length_ang": 1.787, "bond_order": 0.87, "charge": -0.95, "hydrogen_bonds_accepted": 3}]}], "barrier": {"at_25_C_kJ_per_mol": {"ωB97M-V": 133.6, "PBE0-D3(BJ)": 130.7, "r²SCAN-D4": 123.7, "LC-ωPBE-D3(BJ)": 145.6, "ωB97M-V in C-PCM": 130.2}, "range_over_the_methods_kJ_per_mol": 21.9, "that_range_as_percent_of_ωB97M-V's_barrier": 16, "by_ωB97M-V_it_runs": "from the separate reactants to saddle 2", "its_parts_by_ωB97M-V_kJ_per_mol": {"energy_in_a_vacuum": 18.0, "the_continuum": 66.5, "zero_point_energy": -4.6, "thermal_enthalpy": -0.6, "minus_T_times_entropy": 54.4}, "the_same_rise_by_the_structures'_B3LYP-D4_kJ_per_mol": 132.1}, "rates": [{"celsius": 25, "barrier_by_ωB97M-V_kJ_per_mol": 133.6, "log10_of_the_rate_per_second_with_1_mol_per_L_of_etchant": {"ωB97M-V": -10.6, "PBE0-D3(BJ)": -10.1, "r²SCAN-D4": -8.9, "LC-ωPBE-D3(BJ)": -12.7, "ωB97M-V in C-PCM": -10.0}, "log10_of_the_dilute_rate_constant_from_the_separate_reactants_by_ωB97M-V_L_per_mol_s": -10.6}, {"celsius": 80, "barrier_by_ωB97M-V_kJ_per_mol": 143.4, "log10_of_the_rate_per_second_with_1_mol_per_L_of_etchant": {"ωB97M-V": -8.3, "PBE0-D3(BJ)": -7.9, "r²SCAN-D4": -6.8, "LC-ωPBE-D3(BJ)": -10.1, "ωB97M-V in C-PCM": -7.8}}], "net_reaction": {"about": "That bond's reaction with the neutral reagent, between separate molecules in the continuum with no explicit water, each at 1 mol/L but for water, which is pure. Against eight measured equilibria, ωB97M-V's net reactions are 28 kJ/mol (109%) too favourable for the four in which HF replaces a borate's OH, and 6 (47%) off on average for the rest.", "smiles": "O + [SiH3][Ge]([SiH3])([SiH3])[SiH3] >> [OH][Ge]([SiH3])([SiH3])[SiH3] + [SiH4]", "free_energy_at_25_C_kJ_per_mol": {"ωB97M-V": 16.4, "PBE0-D3(BJ)": 32.1, "r²SCAN-D4": 20.3, "LC-ωPBE-D3(BJ)": 28.1, "CCSD(T)": 25.6, "ωB97M-V in C-PCM": 15.9}, "energy_without_thermal_terms_by_ωB97M-V_kJ_per_mol": 36.0}, "starts_in_the_search": 8605, "series": ["Ge–SiH₃, with H or SiH₃ on the centre, in which what changes is the number of SiH₃ groups on the centre", "Ge–SiH₃, with OH or SiH₃ on the centre, in which what changes is the number of SiH₃ groups on the centre", "Ge–SiH₃, with F or SiH₃ on the centre, in which what changes is the number of SiH₃ groups on the centre", "Ge–SiH₃, with SiH₃ or OSiH₃ on the centre, in which what changes is the number of OSiH₃ groups on the centre", "Ge(SiH₃)₃–SiH₃ with each etchant"], "structures_ang": {"the separate cluster": ["Si 1.268 1.819 0.888", "Ge 0.002 -0.004 -0.002", "Si 0.537 -2.006 1.189", "Si -2.330 0.462 0.237", "Si 0.527 -0.278 -2.317", "H 2.724 1.554 0.752", "H 0.945 3.075 0.163", "H 0.954 2.010 2.329", "H 1.985 -2.316 1.057", "H 0.217 -1.847 2.632", "H -0.244 -3.152 0.654", "H -2.687 1.705 -0.496", "H -3.142 -0.658 -0.306", "H -2.676 0.644 1.672", "H -0.240 -1.415 -2.892", "H 1.978 -0.551 -2.487", "H 0.184 0.956 -3.072"], "the reactants' complex": ["Si 0.875 -2.434 -0.098", "Ge -0.853 -1.117 0.907", "Si -2.272 -0.139 -0.749", "Si -2.218 -2.606 2.191", "Si 0.088 0.468 2.428", "O -0.295 2.913 -0.264", "O 1.099 -0.134 -3.302", "O 3.262 3.187 -1.951", "O 1.567 1.355 -1.221", "H 2.077 -1.612 -0.385", "H 0.394 -3.043 -1.365", "H 1.269 -3.530 0.828", "H -3.144 -1.209 -1.305", "H -1.511 0.466 -1.868", "H -3.143 0.897 -0.136", "H -1.415 -3.246 3.266", "H -2.781 -3.677 1.325", "H -3.350 -1.877 2.824", "H -0.905 1.517 2.776", "H 1.303 1.112 1.870", "H 0.473 -0.240 3.680", "H 0.431 2.290 -0.608", "H 0.162 -0.370 -3.256", "H 1.265 0.435 -2.472", "H 0.091 3.333 0.518", "H 2.609 2.469 -1.640", "H 1.930 0.805 -0.512", "H 2.991 3.989 -1.482"], "saddle 1": ["Si -1.473 0.979 0.693", "Ge 0.081 -0.815 0.910", "Si -0.579 -2.818 2.021", "Si 2.225 -0.745 -0.128", "Si 1.030 0.165 3.079", "O -0.836 -1.752 -0.978", "O 0.994 2.601 -1.631", "O -0.077 0.483 -3.044", "O -2.773 0.829 -3.542", "H -2.635 0.710 1.587", "H -0.870 2.266 1.146", "H -2.003 1.189 -0.678", "H 0.631 -3.638 2.316", "H -1.206 -2.489 3.332", "H -1.533 -3.676 1.269", "H 2.295 -1.294 -1.508", "H 3.199 -1.500 0.710", "H 2.714 0.663 -0.182", "H 1.933 1.351 2.896", "H -0.027 0.659 4.024", "H 1.842 -0.785 3.914", "H -0.625 -1.124 -1.687", "H 0.335 3.200 -1.248", "H 1.541 2.322 -0.879", "H 0.310 1.234 -2.534", "H 0.480 0.398 -3.831", "H -1.808 0.719 -3.370", "H -3.167 0.869 -2.658"], "intermediate 1": ["Si 1.807 2.091 -0.141", "Ge 0.973 -0.083 0.421", "Si 2.117 -1.861 -0.715", "Si 0.806 -0.405 2.794", "Si -1.464 -3.238 -0.115", "O -0.766 -0.054 -0.229", "O -1.807 3.419 -1.321", "O -1.029 1.069 -2.690", "O -2.243 1.864 1.001", "H 1.762 2.308 -1.609", "H 1.009 3.145 0.535", "H 3.218 2.187 0.319", "H 3.579 -1.583 -0.696", "H 1.884 -3.172 -0.061", "H 1.665 -1.922 -2.128", "H 2.142 -0.229 3.422", "H 0.300 -1.765 3.109", "H -0.128 0.602 3.364", "H -0.931 -4.165 -1.204", "H -2.886 -3.792 -0.066", "H -0.911 -4.005 1.082", "H -1.102 -1.016 -0.221", "H -1.975 2.983 -0.457", "H -1.514 2.674 -1.890", "H -0.138 1.120 -3.069", "H -0.908 0.597 -1.825", "H -1.732 2.121 1.783", "H -1.731 1.112 0.603"], "saddle 2": ["Si 2.773 0.620 -0.921", "Ge 0.967 -0.192 0.438", "Si 1.164 -2.553 0.845", "Si 0.786 1.047 2.483", "Si -0.959 -2.239 -2.471", "O -2.742 0.151 1.042", "O -2.541 2.958 0.934", "O -0.572 0.089 -0.489", "O -0.795 2.622 -1.255", "H 2.801 -0.105 -2.219", "H 2.593 2.071 -1.200", "H 4.083 0.429 -0.243", "H 2.230 -2.801 1.853", "H 1.516 -3.299 -0.391", "H -0.117 -3.091 1.375", "H 2.013 0.858 3.303", "H -0.387 0.588 3.273", "H 0.629 2.496 2.196", "H 0.259 -2.598 -3.289", "H -1.326 -3.576 -1.869", "H -2.013 -2.090 -3.545", "H -1.913 0.075 0.478", "H -1.915 2.971 0.176", "H -2.685 1.997 1.079", "H -0.753 -0.854 -1.320", "H -2.501 -0.240 1.894", "H -0.681 1.655 -1.007", "H 0.087 3.011 -1.151"], "the products' complex": ["Si -1.156 0.949 1.933", "Ge 0.717 0.037 0.720", "Si 1.737 1.649 -0.752", "Si 2.378 -0.611 2.344", "Si -2.220 2.065 -1.909", "O -2.338 -1.950 -0.033", "O 0.575 -1.244 -2.782", "O 1.332 -3.639 0.514", "O 0.205 -1.403 -0.207", "H -1.558 0.018 3.022", "H -2.344 1.179 1.071", "H -0.779 2.247 2.557", "H 3.041 1.131 -1.248", "H 1.999 2.919 -0.020", "H 0.895 1.963 -1.935", "H 3.592 -1.164 1.686", "H 1.845 -1.643 3.275", "H 2.795 0.566 3.157", "H -3.684 2.104 -1.663", "H -1.942 2.532 -3.291", "H -1.535 2.956 -0.943", "H -1.352 -1.722 -0.103", "H -0.017 -0.540 -3.081", "H -1.729 0.677 -1.748", "H -2.790 -1.204 -0.453", "H 1.019 -3.815 1.413", "H 0.426 -1.292 -1.779", "H 0.889 -2.765 0.252"]}, "run_times": ["search by a learned potential (OrbMol-v2) plus a model of solvation (28 atoms): 579 s on 32 vCPUs (Intel Xeon).", "convergence of saddles, with the descents to their ends, by B3LYP-D4 in C-PCM water, in PySCF, 4 runs (28 atoms): 557 to 1,802 s each on 8 vCPUs (AMD EPYC, Intel Xeon).", "relaxation of the lowest candidates by B3LYP-D4 in C-PCM water, in PySCF, 4 runs (17 to 28 atoms): 152 to 651 s each on 8 vCPUs (AMD EPYC, Intel Xeon).", "vibrations by B3LYP-D4 in C-PCM water, in PySCF, 5 runs (28 atoms): 639 to 746 s each on 32 vCPUs (AMD EPYC, Intel Xeon).", "search by a learned potential (OrbMol-v2) plus a model of solvation, 3 runs (11 to 17 atoms): 30 to 298 s each on 16 vCPUs (AMD EPYC).", "vibrations by B3LYP-D4 in C-PCM water, in PySCF, 2 runs (15 to 17 atoms): 193 to 336 s each on 16 vCPUs (AMD EPYC).", "relaxation of the lowest candidates by B3LYP-D4 in C-PCM water, in PySCF, 4 runs (3 to 15 atoms): 15 to 122 s each on 4 vCPUs (AMD EPYC).", "vibrations by B3LYP-D4 in C-PCM water, in PySCF, 3 runs (3 to 11 atoms): 7 to 101 s each on 4 vCPUs (AMD EPYC).", "search by a learned potential (OrbMol-v2) plus a model of solvation, 2 runs (3 to 5 atoms): 10 to 16 s each on 4 vCPUs (AMD EPYC).", "def2-TZVPD single points in PySCF, in four functionals in SMD water, and in ωB97M-V also in C-PCM and a vacuum, 10 runs (3 to 28 atoms): 18 to 1,477 s each on 4 vCPUs (AMD EPYC, Intel Xeon)."]}